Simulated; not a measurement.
{"formula": "Ba4La3YTe8", "space_group": "R-3m", "property": "band gap", "method": {"name": "HSE06, without phonons or spin–orbit coupling, but for the values that name the coupling", "program": "dft", "known_error": "In our tests HSE06 closed several narrow gaps, of up to 0.3 eV, and an optical one of 0.75 eV. A zero can also be false where the real crystal has a lower symmetry."}, "notes": ["The calculation keeps the crystal's symmetry, so it could miss a gap that needs orbitals or charges to order, or atoms to pair."], "values": {"band_gap_eV": 0.0, "band_gap_with_spin_orbit_eV": 0.0}, "structure": {"cell": {"a": 9.325, "c": 23.56}, "sites": [["Ba", "3a", 0, 0, 0], ["Ba", "9e", 0.5, 0, 0], ["La", "9d", 0.5, 0, 0.5], ["Y", "3b", 0, 0, 0.5], ["Te", "6c", 0, 0, 0.2437], ["Te", "18h", 0.1623, 0.8377, 0.5751]], "relaxed_in": "r²SCAN+rVV10", "starting_structure": "a calculated one from the Alexandria database"}, "ground_state": {"method": "r²SCAN+rVV10", "program": "dft", "energy_above_hull_meV_per_atom": 32, "band_gap_eV": 0.0, "band_gap_with_spin_orbit_eV": 0.0, "magnetic_order": "none"}, "notes_on_the_results": {"notes": ["When HSE06 is made self-consistent with spin–orbit coupling, there is still no gap."]}, "run_times": {"this_property": ["HSE06 single point with band energies (16 atoms, 3×3×3 k-mesh, bands at 6 k-points): 1.8 min on 16 vCPUs (Intel Xeon).", "r²SCAN+SOC single point with band energies (16 atoms, 4×4×4 k-mesh, with a search for the band edges over many further k-points): 65 s on 16 vCPUs (Intel Xeon).", "HSE06+SOC single point with band energies (16 atoms, 3×3×3 k-mesh, bands at 3 k-points): 33 min on 8 vCPUs (Intel Xeon).", "r²SCAN single point (16 atoms, 16 k-points): 13 s on 4 vCPUs (Intel Xeon).", "r²SCAN single point (16 atoms, 196 k-points): 18 s on 16 vCPUs (Intel Xeon).", "r²SCAN single point with band energies (16 atoms, 108 k-points, bands at 60 k-points): 38 s on 16 vCPUs (Intel Xeon).", "Together these used 5.5 vCPU-hours."]}}